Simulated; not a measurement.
{"formula": "Y3Mg2TiS8", "space_group": "R-3m", "property": "relaxed structure and formation energy", "method": {"name": "r²SCAN", "program": "dft", "known_error": "On compounds other than oxides and halides in our tests, it missed measured formation enthalpies by 0.06 eV per atom and volumes by 1.6% on average. Its competing phases and elements may have used any of our builds. Put on one zero, their energies agreed within 0.13 meV per atom in nine of ten, but about one magnetic run in fifty ended in another state."}, "notes": ["A learned potential took the relaxation's first steps, and DFT finished it. No distortion of lower symmetry was looked for, except any that an order of spins or orbitals brings, so the crystal may be unstable against one.", "The hull is built from a list of measured and predicted phases of these elements, in the same method. Most of those were relaxed by a learned potential and then loosely by DFT, which in a few left the potential's cell as it was.", "In our tests the cohesive energies of 22 transition metals missed by 0.4 eV per atom on average, and a compound carries its elements' errors in proportion.", "A label such as S1 counts that element's sites, in the structure's order.", "Our list of phases has no other structure of this formula, so none was compared.", "The relaxed crystal is itself among the listed phases, one from the Materials Project.", "r²SCAN can choose the wrong magnetic order, or give one to a crystal that really has none."], "caution": "Some of these results are doubtful; see the notes after them.", "values": {"formation_energy_eV_per_atom": -2.015, "energy_above_hull_meV_per_atom": 47, "cohesive_energy_eV_per_atom": 5.17, "band_gap_eV": 0.45, "gap_is_direct": false, "least_direct_gap_eV": 0.77, "density_g_per_cm3": 3.13, "volume_Å3_per_atom": 23.47, "magnetic_order": "ferromagnetic", "kind_of_order_is_decided_in_this_method": false, "net_moment_μB_per_formula_unit": 1.0, "dimensions_of_bonding": 3, "is_polar": false, "nearest_neighbours_Å": {"Mg–S": 2.43, "Ti–S": 2.56, "Y–S": 2.69}, "neighbours": {"Y": "6 S (2 at 2.69 and 4 at 2.73 Å) [YS₆ octahedron, angles 83 to 97°]", "Mg": "4 S (1 at 2.43 and 3 at 2.50 Å) [MgS₄ tetrahedron, angles 106 to 113°]", "Ti": "6 S at 2.56 Å [TiS₆ octahedron]", "S1": "1 Mg at 2.43 Å and 3 Y at 2.69 Å", "S2": "1 Mg at 2.50 Å, 1 Ti at 2.56 Å and 2 Y at 2.73 Å"}, "shortest_distances_of_other_pairs_Å": {"Y–Ti": 3.85, "Y–Y": 3.9}, "lowest_mixture_of_other_formulas": [{"formula": "Y2S3", "space_group": "Ia-3", "share_of_atoms": 0.536, "formation_energy_eV_per_atom": -2.408, "structure_is_by_analogy": true}, {"formula": "MgS", "space_group": "Fm-3m", "share_of_atoms": 0.286, "formation_energy_eV_per_atom": -1.677, "structure_is_from": "the Materials Project"}, {"formula": "Ti2S3", "space_group": "Cc", "share_of_atoms": 0.179, "formation_energy_eV_per_atom": -1.641, "structure_is_by_analogy": true}], "energy_above_that_mixture_meV_per_atom": 47}, "structure": {"cell": {"a": 7.798, "c": 18.72}, "sites": [["Y", "9d", 0.5, 0, 0.5], ["Mg", "6c", 0, 0, 0.3752], ["Ti", "3a", 0, 0, 0], ["S", "6c", 0, 0, 0.2456], ["S", "18h", 0.1555, 0.8445, 0.0785]], "relaxed_in": "r²SCAN", "before_relaxation": {"source": "a calculated one from the Materials Project", "space_group": "R-3m", "cell": {"a": 7.817, "c": 18.744}, "sites": [["Y", "9d", 0.5, 0, 0.5], ["Mg", "6c", 0, 0, 0.3754], ["Ti", "3a", 0, 0, 0], ["S", "6c", 0, 0, 0.2457], ["S", "18h", 0.1551, 0.8449, 0.0781]]}}, "notes_on_the_results": {"notes": ["Another state ties with parallel spins, which are shown by convention.", "Through its 6 S, Y shares edges with 4 Y and 2 Ti, and corners with 6 Mg. Through its 4 S, Mg shares corners with 9 Y and 3 Ti. Through its 6 S, Ti shares edges with 6 Y, and corners with 6 Mg.", "The formation energy is relative to hcp Y (ferromagnetic in r²SCAN, unlike the real metal; the moments lower that metal by about 40 meV per Y atom), hcp Mg, ω-Ti (lower in r²SCAN than its usual form) and orthorhombic S₈.", "The Y₂S₃ in the mixture lies 9 meV per atom below a measured form, which is in space group P2_1/m (COD 4030479).", "The magnetic order is undecided, since the lowest states are too close to rank with confidence.", "The gap depends on the order: in r²SCAN and on the same k-points, another state, with opposed spins and no net moment, has a gap that is 0.11 eV wider.", "The band gap is indirect, from a point near k = (0.25, 0.45, 0.43) to Γ. Both edges of the gap belong to the majority spin. The least direct gap within one spin lies at a point near k = (0, 0.24, 0.19). Here k is in the reciprocal axes of the conventional cell.", "Without a U, the gap in r²SCAN of a compound with moments on an open d shell can be several times too narrow."]}, "run_times": {"relaxation_and_ground_state": ["r²SCAN single point, 5 runs (14 atoms): from 8 s (4×4×4 k-mesh, light settings) to 26 s (128 k-points, spin-polarised) on 4 vCPUs (AMD EPYC), summing to 79 s.", "r²SCAN single point, 4 runs (28 atoms, spin-polarised): from 13 s (32 k-points, light settings) to 41 s (64 k-points) on 16 vCPUs (AMD EPYC), summing to 85 s.", "r²SCAN relaxation (14 atoms, 4×4×4 k-mesh, spin-polarised, 5 steps): 13 s on 16 vCPUs (AMD EPYC).", "r²SCAN single point with band energies, 3 runs (14 atoms, 128 k-points, spin-polarised): from 10 s (bands at 15 k-points) to 19 s (bands at 61 k-points) on 16 vCPUs (AMD EPYC), summing to 44 s.", "Together these used 43 vCPU-minutes."]}}